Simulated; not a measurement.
{"formula": "Mg2SeBr2", "space_group": "R-3m", "property": "relaxed structure and formation energy", "method": {"name": "r²SCAN+rVV10", "program": "dft", "known_error": "On layered crystals in our tests, it missed measured formation enthalpies by 0.08 eV per atom and volumes by 1.9% on average. Its competing phases and elements may have used any of our builds. Put on one zero, their energies agreed within 0.13 meV per atom in nine of ten, but about one magnetic run in fifty ended in another state."}, "notes": ["The hull is built from a list of measured and predicted phases of these elements, in the same method. Most of those were relaxed by a learned potential and then loosely by DFT, which in a few left the potential's cell as it was.", "The formation energy is relative to hcp Mg, trigonal Se and solid Br₂.", "Our list of phases has no other structure of this formula, so none was compared.", "The gap in r²SCAN+rVV10 is typically 20 to 30% too narrow, by our tests."], "structure": {"cell": {"a": 3.842, "c": 28.182}, "sites": [["Mg", "6c", 0, 0, 0.3895], ["Se", "3a", 0, 0, 0], ["Br", "6c", 0, 0, 0.2243]], "relaxed_in": "r²SCAN+rVV10", "before_relaxation": {"source": "a calculated one from the Alexandria database", "space_group": "R-3m", "cell": {"a": 3.89, "c": 31.202}, "sites": [["Mg", "6c", 0, 0, 0.3845], ["Se", "3a", 0, 0, 0], ["Br", "6c", 0, 0, 0.234]]}}, "values": {"formation_energy_eV_per_atom": -1.613, "energy_above_hull_meV_per_atom": 2, "cohesive_energy_eV_per_atom": 3.47, "band_gap_eV": 3.73, "gap_is_direct": false, "least_direct_gap_eV": 4.0, "density_g_per_cm3": 3.97, "volume_Å3_per_atom": 24.01, "magnetic_order": "none", "dimensions_of_bonding": 2, "is_polar": false, "nearest_neighbours_Å": {"Mg–Br": 2.67, "Mg–Se": 2.73}, "neighbours": {"Mg": "3 Br at 2.67 Å and 3 Se at 2.73 Å [MgBr₃Se₃ octahedron]", "Se": "6 Mg at 2.73 Å", "Br": "3 Mg at 2.67 Å"}, "shortest_distances_of_other_pairs_Å": {"Mg–Mg": 3.84}, "lowest_mixture_of_other_formulas": [{"formula": "MgBr2", "space_group": "P-3m1", "share_of_atoms": 0.6, "formation_energy_eV_per_atom": -1.71, "structure_is_from": "the Materials Project"}, {"formula": "MgSe", "space_group": "Fm-3m", "share_of_atoms": 0.4, "formation_energy_eV_per_atom": -1.473, "structure_is_from": "the Materials Project"}], "energy_above_that_mixture_meV_per_atom": 2}, "notes_on_the_results": {"notes": ["DFT reaches this structure both by itself and after a learned potential has taken the relaxation's first steps. No distortion of lower symmetry was looked for, except any that an order of spins or orbitals brings, so the crystal may be unstable against one.", "Through its 3 Se and 3 Br, Mg shares edges with 9 Mg, and corners with 3 Mg (Mg–Se–Mg 180°).", "The strongest bonds, judged by their lengths, form layers, and the shortest contact between those is Br–Br at 3.93 Å.", "No moments survive from a start with parallel spins.", "The band gap is indirect, from Γ to the zone-boundary point k = (0.5, 0, 0.5). The least direct gap lies at Γ. Here k is in the reciprocal axes of the conventional cell."]}, "run_times": {"relaxation_and_ground_state": ["The learned potential PET-MAD, first guess at the structure, which DFT may not use (5 atoms): 11 s on 4 vCPUs (Intel Xeon).", "r²SCAN+rVV10 single point, 2 runs (5 atoms, 100 k-points, spin-polarised): 10 s each on 4 vCPUs (AMD EPYC).", "r²SCAN+rVV10 relaxation, 3 runs (5 atoms): from 4 s (64 k-points, 3 steps) to 10 s (64 k-points, 6 steps) on 4 vCPUs (AMD EPYC), summing to 21 s.", "r²SCAN+rVV10 relaxation (5 atoms, 432 k-points, 2 steps): 5 s on 16 vCPUs (AMD EPYC).", "r²SCAN+rVV10 single point with band energies, 2 runs (5 atoms, 100 k-points): 4 s (bands at 21 k-points) and 8 s (bands at 61 k-points) on 4 vCPUs (AMD EPYC).", "Together these used 5.6 vCPU-minutes."]}}